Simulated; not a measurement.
{"formula": "BeInVF6", "space_group": "P1", "property": "one free layer's structure and bands, and the energy to peel it off the crystal", "method": {"name": "r²SCAN+U+rVV10 (U = 1 eV on V)", "program": "dft", "known_error": "Layers with moments or a Hubbard U are all but untested against measurement, and in our tests of r²SCAN+rVV10 on others its exfoliation energies lay within the wide scatter of measurements for three crystals and 35% under the one measurement for a fourth, the gaps of 11 monolayers were on average a fifth narrower than tunnelling spectra give on a substrate (which itself narrows them), and the ionisation energies of three dichalcogenides were within 0.15 eV of the usual values on a substrate, so that with the narrow gaps their affinities came out 0.4 to 0.6 eV too large, while wide-gap BN's ionisation energy was 1.5 eV too small."}, "notes": ["A layer's two faces differ, and the crystal's layers all point one way, so the free layer's energy includes that of the field across it, which the crystal lacks.", "Here k is in the reciprocal vectors of the layer's cell.", "The layer is polar, so its ionisation energies and affinities are for its lower face and then its upper one, by the heights in its structure.", "The layer's gap and levels depend on the Hubbard U, and on the program: in our tests on three such layers, two programs' gaps differed by 0.03 to 0.5 eV.", "The layer's values leave out spin–orbit coupling.", "The free layer keeps the order of spins that it has within the crystal, and no other was tried.", "The layer was relaxed with about 14 Å of vacuum between its images, keeping its symmetry, and wasn't tested for distortions or unstable vibrations. Its cell is converged to about 0.3% by its stress, with any steps made between relaxations in fixed cells.", "The space group and the ground state are the bulk crystal's, as are the sizes of the errors in the later notes, though their warnings about the method hold for the layer too.", "The remaining notes are on the crystal's structure and ground state.", "In our tests on five chlorides and bromides, the gap in r²SCAN with a U was up to 1.5 eV too narrow. We have tested no fluoride, whose gap may be several eV too narrow.", "r²SCAN+U+rVV10 can choose the wrong magnetic order, or give one to a crystal that really has none."], "caution": "Some of these results are doubtful; see the notes after them.", "structure": {"free_layer": {"layer_group_in_its_standard_setting": "p1", "cell": {"a": 4.808, "b": 5.197, "gamma": 113.84}, "columns": ["element", "x", "y", "height_Å", "moment_within_its_sphere_μB"], "atoms": [["Be", 0.0066, 0.9893, -1.108, 0.0], ["In", 0.2508, 0.7197, 1.968, 0.0], ["V", 0.5639, 0.3574, -0.509, 1.5], ["F", 0.2807, 0.1877, -1.968, 0.0], ["F", 0.873, 0.6797, -1.471, 0.02], ["F", 0.7651, 0.1105, -0.97, 0.01], ["F", 0.365, 0.5872, -0.032, 0.0], ["F", 0.1905, 0.0349, 0.301, 0.01], ["F", 0.7805, 0.4451, 1.128, 0.0]], "relaxed_in": "r²SCAN+U+rVV10 (U = 1 eV on V)"}, "bulk_crystal": {"cell": {"a": 4.803, "b": 5.261, "c": 5.683, "alpha": 87.22, "beta": 86.54, "gamma": 65.73}, "sites": [["Be", "1a", 0, 0, 0], ["In", "1a", 0.3013, 0.2914, 0.4522], ["V", "1a", 0.5667, 0.6365, 0.8956], ["F", "1a", 0.1968, 0.9589, 0.76], ["F", "1a", 0.2639, 0.8058, 0.1641], ["F", "1a", 0.3624, 0.4164, 0.84], ["F", "1a", 0.7597, 0.8789, -0.0096], ["F", "1a", 0.7945, 0.5542, 0.6114], ["F", "1a", 0.8666, 0.3056, 0.0718]], "relaxed_in": "r²SCAN+U+rVV10 (U = 1 eV on V)", "starting_structure": "a calculated one from the Alexandria database"}}, "values": {"exfoliation_energy_meV_per_Å2": 15.8, "exfoliation_energy_meV_per_atom": 40, "exfoliation_energy_without_relaxing_the_layer_meV_per_Å2": 25.4, "layer_band_gap_eV": 1.87, "layer_gap_is_direct": null, "layer_least_direct_gap_within_one_spin_eV": 1.88, "layer_least_direct_gap_at": "k = (0.5, 0)", "layer_ionisation_energy_eV": [7.14, 5.76], "layer_electron_affinity_eV": [5.28, 3.89], "layer_step_in_vacuum_level_eV": 1.39, "layer_magnetic_order": "ferromagnetic", "layer_net_moment_μB_per_formula_unit": 2.0, "layer_thickness_between_outermost_nuclei_Å": 3.94, "layer_strain_when_freed_percent": {"least": -1.2, "greatest": 0.4}, "layer_spacing_in_the_crystal_Å": 5.67, "shortest_contact_between_layers_Å": 3.04}, "ground_state": {"method": "r²SCAN+U+rVV10", "program": "dft", "energy_above_hull_meV_per_atom": 71, "magnetic_order": "ferromagnetic", "kind_of_order_is_decided_in_this_method": false}, "notes_on_the_results": {"notes": ["The layer's gap comes out indirect, with its valence top at k = (0.5, 0) and its conduction bottom at k = (0.5, −0.5), but by under 0.1 eV, too little for the method to settle.", "The layer's gap in HSE06 isn't given, since that is set up only for a layer with a gap of its own whose two faces' vacuum levels differ by under 0.5 eV.", "Its electrons with a Hubbard U keep the orbitals that they fill in the crystal.", "The shortest contact between the crystal's layers is In–F, which may be partly a chemical bond, unlike those in the van der Waals crystals of our tests.", "The remaining notes are on the crystal's structure and ground state.", "The magnetic order is undecided, since the lowest states are too close to rank with confidence.", "The gap depends on the order: in r²SCAN+U+rVV10 and on the same k-points, another state, with opposed spins and no net moment, has a gap that is 0.11 eV wider."]}, "run_times": {"this_property": ["r²SCAN+U+rVV10 single point, 10 runs (9 atoms, 5×5×5 k-mesh, spin-polarised): 5 to 28 s each on 16 vCPUs, summing to 2.7 min.", "r²SCAN+U+rVV10 single point, 2 runs (9 atoms, 25 k-points, spin-polarised, cell with vacuum): 40 to 65 s each on 4 vCPUs (Intel Xeon).", "r²SCAN+U+rVV10 relaxation in a fixed cell, 5 runs (9 atoms, 25 k-points, spin-polarised, cell with vacuum): from 23 s (4 steps) to 47 s (7 steps) on 16 vCPUs (Intel Xeon), summing to 2.7 min.", "r²SCAN+U+rVV10 single point with band energies, 2 runs (9 atoms, 25 k-points, spin-polarised, cell with vacuum): 33 s (bands at 92 k-points) and 45 s (bands at 75 k-points) on 16 vCPUs (Intel Xeon).", "Together these used 1.9 vCPU-hours."]}}